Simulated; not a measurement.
{"formula": "CaRuO3", "space_group": "R-3", "property": "band gap and magnetic moments under pressure", "method": {"name": "r²SCAN, from cells of slightly less and more volume with the shape and atoms relaxed, at 0 K", "program": "dft", "known_error": "In our tests of r²SCAN on nine mostly stiff crystals without moments, the gap's dE/d ln V was on average 1.0 eV from the measured one and its dE/dP 7 meV per GPa, though a soft crystal's error per GPa can be many times that, and those tests say nothing of a magnet's slopes."}, "notes": ["The remaining notes are on the crystal's structure and ground state.", "r²SCAN can choose the wrong magnetic order, or give one to a crystal that really has none."], "caution": "Some of these results are doubtful; see the notes after them.", "values": {"gap_slope_with_pressure_meV_per_GPa": -4.1, "gap_slope_with_log_volume_eV": 0.59, "least_direct_gap_slope_with_log_volume_eV": 0.55, "log_moment_slope_with_log_volume": 0.38, "hydrostatic_bulk_modulus_GPa": 142}, "structure": {"cell": {"a": 5.417, "c": 14.753}, "sites": [["Ca", "6c", 0, 0, 0.1364], ["Ru", "6c", 0, 0, 0.3383], ["O", "18f", 0.013, 0.3907, 0.9262]], "relaxed_in": "r²SCAN", "starting_structure": "a calculated one from the Open Quantum Materials Database"}, "ground_state": {"method": "r²SCAN", "program": "dft", "energy_above_hull_meV_per_atom": 89, "band_gap_eV": 0.63, "magnetic_order": "antiferromagnetic", "kind_of_order_is_decided_in_this_method": false}, "notes_on_the_results": {"notes": ["With 2% less and more volume (steps of 0.02 in ln V), and the shape and atoms relaxed, in the same magnetic order, the pressure changes by +2.96 and −2.74 GPa, which is a bulk modulus of 142 GPa. Each 1% of volume changes a by 0.23% and c by 0.54%.", "The r²SCAN gap changes by −12 meV when squeezed and by +11 meV when stretched, so dE/d ln V is 0.59 eV and dE/dP is −4.1 meV per GPa.", "The least direct gap changes by −11 meV when squeezed and by +11 meV when stretched, so its dE/d ln V is 0.55 eV and its dE/dP is −3.9 meV per GPa.", "The integral of the spin density's size, which is 0.32 μB per atom, changes by −0.78% when squeezed and by +0.73% when stretched, so d ln m/d ln V is 0.38.", "A slope of under 1 eV in the volume is within the method's error, so even its sign is unsure.", "The remaining notes are on the crystal's structure and ground state.", "The crystal lies 89 meV per atom above another structure of this formula, a measured one (COD 1533864) in space group Pnma.", "The magnetic order is undecided, since the states that were compared may fill their orbitals differently.", "Without a U, the gap in r²SCAN of a compound with moments on an open d shell can be several times too narrow.", "The ground state leaves out spin–orbit coupling, which is strong on Ru, and can change or remove the moments, and with them the order and any gap."]}, "run_times": {"this_property": ["r²SCAN relaxation in a fixed cell, 5 runs (10 atoms, 7×7×7 k-mesh, spin-polarised): from 20 s (1 step) to 35 s (4 steps) on 16 vCPUs (Intel Xeon), summing to 2.2 min.", "r²SCAN single point with band energies, 3 runs (10 atoms, 7×7×7 k-mesh, bands at 56 k-points, spin-polarised): 18 to 29 s each on 16 vCPUs (Intel Xeon), summing to 74 s.", "Together these used 56 vCPU-minutes."]}}